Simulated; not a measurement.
{"property": "core-level binding energies and their shifts (XPS)", "surface": "bare Co(0001)", "species": "What this step leaves on the surface.", "step": "Dissociative adsorption, on bare Co(0001): MoOCl₄ dissociates at its bond to Cl", "equation": "MoOCl₄ → MoOCl₃* + Cl*", "notation": "A star marks what is bound to the surface.", "molecules": ["MoOCl₄, tetrachlorooxomolybdenum"], "structure_from": "r²SCAN+rVV10 in our DFT code relaxed it, after a search with a learned potential. In that functional the step's energy is -4.78 eV, where a negative one is downhill. That doesn't show that the step occurs, and the product may have lower forms.", "series": ["Core levels after a step on several surfaces: MoOCl₄ dissociates at its bond to Cl, changing the surface", "Core levels after a step on bare Co(0001): a precursor of Mo dissociates at its bond to Cl, changing the rest of the precursor"], "slab": "The slab was cut from the bulk crystal, with 4 atomic layers. The lowest 2 are held at the bulk's places. Here its cell has 64 Co, Mo, O and 4 Cl in all, on 0.84 nm², which makes 1.19 of the added species per nm².", "definition": "A binding energy is the energy that takes one electron out of that atom's core shell, with the other electrons relaxed and the nuclei held, as in the main line of an X-ray photoelectron spectrum (XPS). It counts from the Fermi level. For a shift from a gas, the clean face's work function is added. A shift is this line less the other, so that a positive one is a higher binding energy. Its initial-state part is the change in the depth of the shell's Kohn–Sham level without a hole, and its final-state part is the rest, which is negative where the hole is better screened. Satellites, multiplets and vibrations are left out.", "method": "Plane-wave PAW DFT in VASP 6.6.1, in r²SCAN, RPBE and PBEsol, all on that one structure, with a cutoff of 450 eV, real-space projectors, Gaussian smearing of 0.15 eV, a shifted 3×3 mesh, and the Coulomb kernel cut off across the vacuum. The PAW files are Co, Mo_sv, O and Cl_GW. Each energy is the difference of two self-consistent total energies, with and without the hole (ΔSCF). The hole is spherical and has no spin, and the rest of the core is frozen. The runs are spin-polarised, with a free moment. The electron goes to the Fermi level. Our own classical correction, for a charge and its mirror image with the calculated dipole, takes out the repulsion of the hole's periodic images. Charges are Bader's, from critic2, and count the hole's own. They're only a rough guide to a shift, since a hole makes its atom's basin swell, and the border between two atoms of one element moves easily. So a species' gain of Bader electrons overstates what the hole draws from the slab, most of all where its atom is bonded to the surface. A bond here is a distance within about 0.4 Å of the sum of two covalent radii.", "scale": "The calculation gives only differences, so each functional is made to match one measured line of each element, which no shift depends on: Mo 3d5/2 at 227.9 eV from the Fermi level in molybdenum (as given by the X-Ray Data Booklet); Cl 2p3/2 at 207.39 eV in HCl gas (as given by Beach, 1985); O 1s at 539.9 eV in H2O gas (as given by Ozaki et al., 2016); Co 2p3/2 at 778.06 eV from the Fermi level in CoTe₂ (as given by Shelke et al., 2025).", "known_errors": "Our lab check was on faces of metals, clean and with atoms or small molecules. r²SCAN missed 19 measured shifts of the substrate's own top atoms by 0.07 eV on average, or 20% of their mean size (RPBE by 0.06 eV and PBEsol by 0.06 eV), and by 0.1 at most, and had the right sign in 15 of the 15 of 0.2 eV or more. It missed 34 binding energies by 0.20 eV on average, or 0.05% (RPBE by 0.26 eV and PBEsol by 0.27 eV), and by 0.7 at most. In a change of those from one species or surface to another it missed by 0.29 eV, or 23% of the changes' mean size. That met our own marks. It had no case like this one, with such a species on this sort of substrate, so these values' errors may be larger. A transition metal's own line in a compound is less sure: r²SCAN missed 6 measured shifts of Ti, Cr, Fe and Co between gases by 0.45 eV on average, or 18% (HSE06 by 0.30 eV). The scale of Mo and Co is set in a metallic crystal, and carries over to other materials less well. On such scales r²SCAN's binding energies of gases were off from measurements by -0.1 to +0.1 eV for Sn, -1.2 to -0.3 eV for Ti, -1.1 to -0.3 eV for Cr, +0.3 to +0.4 eV for Fe and +0.2 to +0.9 eV for Co (at most 0.3%), and no other element was tested. A distance between such a line and another element's has that error too, and shifts between like compounds should be surer. On the molecules by which we chose the PAW files, r²SCAN's shifts differed on average from those of all-electron PySCF, whose whole core relaxes, by 0.17 eV for Mo (3%; 4 molecules; 0.04 eV in the final-state part alone), 0.09 eV for Cl (3%; 7 molecules; 0.03 eV in the final-state part alone), 0.03 eV for O (2%; 8 molecules; 0.05 eV in the final-state part alone) and 0.04 eV for Co (5%; 2 molecules; 0.17 eV in the final-state part alone). In tests on Al, Cu or Ru, a line moved by 0.02 eV on average and 0.07 at most with the holes twice as far apart, at the same coverage (6 holes, in PBEsol); by 0.01 eV on average and 0.02 at most with a finer k-mesh (6 holes, in PBEsol); by 0.04 eV on average and 0.14 at most with a cutoff of 600 eV and exact projectors (6 holes, in r²SCAN). At the top of a tall species the holes' distance moved one by 0.11 eV. No thicker slab of a metal was tested. No shift of a surface species from a free molecule was checked against measurements, and such a one also has the error of the face's vacuum level. The lines are for this coverage, and include the field of the species in the other cells. In three PBEsol tests outside metals, a quarter of the coverage moved a line by 0.14 to 0.37 eV, or 14 to 27% of the species' change to the vacuum level. A line also depends on its structure: bonds 0.02 Å shorter moved one molecule's Hf 4f by 0.22 eV.", "substrate": {"about": "Its own lines are of a hole in a supercell of 36 atoms of the bulk crystal, at the slab's calculated lattice. The scales' crystals have lattices of their own, so even a pure metal's line can differ a little from the one that sets its scale.", "binding_energy_eV": {"Co 2p3/2": {"r²SCAN": 778.42, "RPBE": 778.29, "PBEsol": 778.35}}, "clean_face's_work_function_eV": {"r²SCAN": 5.01, "RPBE": 4.78, "PBEsol": 5.1}, "work_function_with_the_species_in_r²SCAN_eV": 5.01}, "lines": [{"line": "Mo 3d5/2", "atom": "Mo1", "which_is": "Mo in Cl3MoO, bonded to O and 3 Cl, and to Co of the surface", "atoms_like_it_with_itself": 1, "bond_lengths_ang": {"O": [1.98], "Cl": [2.37, 2.37, 2.59], "surface Co": [2.23]}, "height_over_the_clean_face's_outermost_heavy_atom_ang": 1.9, "doubt": "The atom has a moment, so its measured line is split by the hole's spin, and this is only about the mean of those parts.", "binding_energy_eV": {"r²SCAN": 228.55, "RPBE": 228.58, "PBEsol": 228.6}, "shifts": [{"from": "free MoOCl4's Mo bonded to O and 4 Cl", "eV": {"r²SCAN": -6.52, "RPBE": -6.2, "PBEsol": -5.83}, "initial-state_part_in_r²SCAN_eV": -3.17, "final-state_part_in_r²SCAN_eV": -3.35}], "in_r²SCAN": {"bader_charge_without_and_with_the_hole_e": [1.4, 1.02], "species'_gain_of_bader_electrons_with_the_hole": 1.2, "moment_without_and_with_the_hole_muB": [-1.43, -1.18], "correction_for_the_hole's_images_already_included_eV": 0.0}}, {"line": "Cl 2p3/2", "atom": "Cl2", "which_is": "Cl, bonded to 3 Co of the surface", "atoms_like_it_with_itself": 1, "bond_lengths_ang": {"surface Co": [2.32, 2.32, 2.37]}, "height_over_the_clean_face's_outermost_heavy_atom_ang": 1.9, "binding_energy_eV": {"r²SCAN": 198.59, "RPBE": 198.63, "PBEsol": 198.67}, "shifts": [{"from": "free MoOCl4's Cl bonded to Mo", "eV": {"r²SCAN": -2.19, "RPBE": -2.27, "PBEsol": -2.04}, "initial-state_part_in_r²SCAN_eV": 0.19, "final-state_part_in_r²SCAN_eV": -2.38}], "in_r²SCAN": {"bader_charge_without_and_with_the_hole_e": [-0.53, -0.03], "species'_gain_of_bader_electrons_with_the_hole": 0.61, "correction_for_the_hole's_images_already_included_eV": -0.01}}, {"line": "O 1s", "atom": "O3", "which_is": "O in Cl3MoO, bonded to Mo, and to 3 Co of the surface", "atoms_like_it_with_itself": 1, "bond_lengths_ang": {"Mo": [1.98], "surface Co": [1.96, 1.96, 2.1]}, "height_over_the_clean_face's_outermost_heavy_atom_ang": 1.4, "binding_energy_eV": {"r²SCAN": 530.16, "RPBE": 530.36, "PBEsol": 530.63}, "shifts": [{"from": "free MoOCl4's O bonded to Mo", "eV": {"r²SCAN": -3.94, "RPBE": -3.78, "PBEsol": -3.39}, "initial-state_part_in_r²SCAN_eV": -1.36, "final-state_part_in_r²SCAN_eV": -2.58}], "in_r²SCAN": {"bader_charge_without_and_with_the_hole_e": [-1.05, -0.74], "species'_gain_of_bader_electrons_with_the_hole": 0.79, "correction_for_the_hole's_images_already_included_eV": 0.0}}, {"line": "Cl 2p3/2", "atom": "Cl4", "which_is": "Cl in Cl3MoO, bonded to Mo, and to 2 Co of the surface", "atoms_like_it_with_itself": 1, "bond_lengths_ang": {"Mo": [2.59], "surface Co": [2.43, 2.43]}, "height_over_the_clean_face's_outermost_heavy_atom_ang": 2.2, "binding_energy_eV": {"r²SCAN": 198.58, "RPBE": 198.61, "PBEsol": 198.65}, "shifts": [{"from": "free MoOCl4's Cl bonded to Mo", "eV": {"r²SCAN": -2.2, "RPBE": -2.29, "PBEsol": -2.06}, "initial-state_part_in_r²SCAN_eV": 0.14, "final-state_part_in_r²SCAN_eV": -2.34}], "in_r²SCAN": {"bader_charge_without_and_with_the_hole_e": [-0.58, -0.05], "species'_gain_of_bader_electrons_with_the_hole": 0.62, "correction_for_the_hole's_images_already_included_eV": -0.01}}, {"line": "Cl 2p3/2", "atom": "Cl5", "which_is": "Cl in Cl3MoO, bonded to Mo, and to Co of the surface", "atoms_like_it_with_itself": 2, "bond_lengths_ang": {"Mo": [2.37], "surface Co": [2.52]}, "height_over_the_clean_face's_outermost_heavy_atom_ang": 2.5, "binding_energy_eV": {"r²SCAN": 198.46, "RPBE": 198.53, "PBEsol": 198.57}, "shifts": [{"from": "free MoOCl4's Cl bonded to Mo", "eV": {"r²SCAN": -2.32, "RPBE": -2.37, "PBEsol": -2.13}, "initial-state_part_in_r²SCAN_eV": -0.1, "final-state_part_in_r²SCAN_eV": -2.22}], "in_r²SCAN": {"bader_charge_without_and_with_the_hole_e": [-0.56, -0.02], "species'_gain_of_bader_electrons_with_the_hole": 0.72, "correction_for_the_hole's_images_already_included_eV": -0.02}}, {"line": "Co 2p3/2", "atom": "Co6", "which_is": "surface Co bonded to 9 Co, and to Mo of the species", "atoms_like_it_with_itself": 1, "bond_lengths_ang": {"Co": "2.28 to 2.57", "species Mo": [2.23]}, "height_over_the_clean_face's_outermost_heavy_atom_ang": -0.2, "doubt": "The atom has a moment, so its measured line is split by the hole's spin, and this is only about the mean of those parts.", "binding_energy_eV": {"r²SCAN": 778.49, "RPBE": 778.43, "PBEsol": 778.49}, "shifts": [{"from": "the substrate's own line", "eV": {"r²SCAN": 0.08, "RPBE": 0.14, "PBEsol": 0.14}, "initial-state_part_in_r²SCAN_eV": 0.08, "final-state_part_in_r²SCAN_eV": 0.0}], "in_r²SCAN": {"bader_charge_without_and_with_the_hole_e": [-0.17, -0.23], "moment_without_and_with_the_hole_muB": [1.4, 0.18], "correction_for_the_hole's_images_already_included_eV": 0.0}}, {"line": "Co 2p3/2", "atom": "Co7", "which_is": "surface Co bonded to 9 Co, and to Cl of the species", "atoms_like_it_with_itself": 7, "bond_lengths_ang": {"Co": "2.41 to 2.51", "species Cl": [2.43]}, "height_over_the_clean_face's_outermost_heavy_atom_ang": 0.1, "doubt": "The atom has a moment, so its measured line is split by the hole's spin, and this is only about the mean of those parts.", "binding_energy_eV": {"r²SCAN": 778.25, "RPBE": 778.08, "PBEsol": 778.14}, "shifts": [{"from": "the substrate's own line", "eV": {"r²SCAN": -0.17, "RPBE": -0.21, "PBEsol": -0.21}, "initial-state_part_in_r²SCAN_eV": -0.17, "final-state_part_in_r²SCAN_eV": 0.0}], "in_r²SCAN": {"bader_charge_without_and_with_the_hole_e": [0.14, 0.01], "moment_without_and_with_the_hole_muB": [1.86, 0.53], "range_of_the_like_atoms'_initial-state_shifts_from_this_one_eV": [-0.02, 0.06], "correction_for_the_hole's_images_already_included_eV": 0.0}}, {"line": "Co 2p3/2", "atom": "Co8", "which_is": "surface Co bonded to 9 Co, and to O of the species", "atoms_like_it_with_itself": 3, "bond_lengths_ang": {"Co": "2.39 to 2.57", "species O": [1.96]}, "height_over_the_clean_face's_outermost_heavy_atom_ang": 0.0, "doubt": "The atom has a moment, so its measured line is split by the hole's spin, and this is only about the mean of those parts.", "binding_energy_eV": {"r²SCAN": 778.36, "RPBE": 778.2, "PBEsol": 778.24}, "shifts": [{"from": "the substrate's own line", "eV": {"r²SCAN": -0.06, "RPBE": -0.1, "PBEsol": -0.11}, "initial-state_part_in_r²SCAN_eV": -0.07, "final-state_part_in_r²SCAN_eV": 0.01}], "in_r²SCAN": {"bader_charge_without_and_with_the_hole_e": [0.2, 0.06], "moment_without_and_with_the_hole_muB": [1.82, 0.5], "correction_for_the_hole's_images_already_included_eV": 0.0}}], "agreement_of_the_functionals": {"shifts_whose_sign_they_agree_on": 6, "shifts_whose_sign_they_disagree_on": 0, "other_shifts_within_0.1_eV_of_zero_in_one_or_more": 2, "their_mean_span": "0.26 eV, or 12% of the shifts' mean size"}, "clean_face's_top_atoms'_binding_energies_in_r²SCAN_eV": ["Co bonded to 9 Co, 0.0 Å deep: 778.28", "Co bonded to 12 Co, 1.9 Å deep: 778.47"], "structure": {"about": "In Å, with z along the outward normal. The atoms with lines are numbered, and the rest of the species and the slab's nearest atoms follow.", "cell_ang": [[9.853, 0.0, 0.0], [-4.927, 8.533, 0.0], [0.0, 0.0, 19.0]], "atoms": ["Mo1 0.00 0.00 0.00", "Cl2 4.40 -3.15 -0.03", "O3 -1.66 -0.96 -0.48", "Cl4 2.23 1.29 0.26", "Cl5 1.19 -1.94 0.64", "Co6 0.67 0.38 -2.09", "Co7 3.11 0.37 -1.81", "Co8 -0.61 -1.83 -1.89", "Cl -1.09 2.00 0.64", "Co -1.89 0.38 -1.89", "Co -3.07 -1.77 -1.81", "Co 1.90 1.09 -3.87", "Co 0.63 -1.09 -3.86", "Co -0.63 1.09 -3.86", "Co 5.60 -3.94 -1.85", "Co 4.32 -1.72 -1.85", "Co 3.09 -3.91 -1.85", "Co -0.61 -3.21 -3.85", "Co -1.85 -1.07 -3.82", "Co 1.81 -1.79 -1.80", "Co 5.53 0.38 -1.94", "Co 0.62 -3.92 -1.92", "Co 1.87 2.51 -1.81", "Co 3.07 -1.06 -3.78", "Co -1.83 -3.94 -1.94", "Co 4.31 1.06 -3.83", "Co -0.64 2.46 -1.79", "Co 4.34 2.50 -1.93", "Co 5.54 -5.34 -3.78", "Co -3.08 2.50 -1.92", "Co 1.87 -3.19 -3.80", "Co -3.08 -3.18 -3.80", "Co 5.56 -1.08 -3.81"]}, "run_times": ["the ground state of a slab in VASP, in PBEsol and then RPBE and then r²SCAN (70 atoms): 3,983 s on 16 vCPUs (Intel Xeon).", "a core hole of a slab in VASP, in PBEsol and then RPBE and then r²SCAN, 8 runs (70 atoms): 4,527 to 7,250 s each on 16 vCPUs (AMD EPYC, Intel Xeon)."]}